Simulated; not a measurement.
{"formula": "GaGeTe", "space_group": "R-3m", "property": "lattice thermal conductivity", "of": {"temperature_K": 600}, "method": {"name": "the phonons' Boltzmann equation with three-phonon, four-phonon and isotope scattering, and wave-like tunnelling between branches, on forces from r²SCAN+rVV10", "program": "Our DFT code, phono3py 4.13 and FourPhonon 1.3, with our own scripts for the force constants", "known_error": "In our test of r²SCAN+rVV10 near 300 K on 14 crystals of layers or chains, and none of molecules, it was typically a factor of 1.4 from the measured value, and mostly too high."}, "notes": ["The crystal is taken as perfectly ordered, and any mixing of its elements on one kind of site, as in a solid solution, would usually lower the conductivity, and greatly if their masses differ widely.", "The conductivity is a mean over directions, for the perfect lattice as it is at 0 K, whether or not that survives to this temperature.", "The force constants were fitted to the forces in 124 randomly displaced supercells, with Born charges found by perturbation theory in our DFT code with r²SCAN.", "Across weak bonds the value is the least sure: in three layered crystals, other random supercells moved it by 11 to 24%, and the ratio of the best direction to the worst by up to 37%.", "The strongest bonds set the cubic forces' share, which says little of a loosely held atom.", "The carriers' medians are weighted by the heat that each mode carries, and that of the free path needn't be the product of the other two. These medians follow whichever modes still carry the heat, so more scattering can raise them.", "The carriers' speed along a direction is only its part that way, and the figures that name no direction are of the mean.", "Branches are counted from the lowest at each wavevector.", "The phonons' mesh has 2,025 wavevectors, and a listed mode's share of the heat is that of all its equivalent wavevectors together. The modes nearest Γ also stand for the longer waves that the mesh misses, so their shares, and those of the lowest frequencies, depend on the mesh. The four-phonon rates are sampled at random, so the lifetime and share of a mode that is scattered mostly that way can be far off.", "Tunnelling between branches is in the conductivity, and is left out of the shares of the heat and of the medians. Tunnelling isn't calculated again for any figure in grains, with one isotope or without four-phonon scattering.", "The grains' walls are taken to scatter every phonon.", "Wavevectors q are in the reciprocal axes of the conventional cell.", "The values leave out spin–orbit coupling.", "The remaining notes are on the crystal's structure and ground state.", "Without spin–orbit coupling, a narrow gap in r²SCAN+rVV10 of a compound of Sb, Te, Hg or Tl can be too wide as well as too narrow."], "structure": {"cell": {"a": 4.05, "c": 35.078}, "sites": [["Ga", "6c", 0, 0, 0.2472], ["Ge", "6c", 0, 0, 0.178], ["Te", "6c", 0, 0, 0.3835]], "relaxed_in": "r²SCAN+rVV10", "starting_structure": "a calculated one from the Materials Project"}, "values": {"conductivity_W_per_m_K": 6.4, "conductivity_by_axis_W_per_m_K": {"a": 9.1, "b": 9.1, "c": 0.94}, "isotopically_pure_conductivity_W_per_m_K": 6.5, "conductivity_in_100_nm_grains_W_per_m_K": 3.8, "lattice_thermal_diffusivity_mm2_per_s": 4.3, "isochoric_heat_capacity_MJ_per_m3_K": 1.48, "heat_carriers": {"median_free_path_nm": 49, "median_speed_km_per_s": 1.9, "median_lifetime_ps": 25, "percent_of_heat_capacity_that_carries_half_the_heat": 2.2}, "heat_carriers_along_the_best_direction": {"median_speed_km_per_s": 1.5, "median_lifetime_ps": 24, "percent_of_heat_capacity_that_carries_half_the_heat": 1.6}, "heat_carriers_along_the_worst_direction": {"median_speed_km_per_s": 1.0, "median_lifetime_ps": 60, "percent_of_heat_capacity_that_carries_half_the_heat": 0.11}, "frequency_below_which_heat_is_carried_cm-1": {"50%": 47, "90%": 96}, "percent_of_heat_by_frequency_cm-1": {"0 to 20": 12, "20 to 40": 29, "40 to 60": 27, "60 to 80": 16, "80 to 100": 8, "100 to 120": 3, "120 to 140": 2, "over 140": 3}, "percent_of_heat_by_branch": {"1": 17, "2": 25, "3": 24, "4": 9, "5": 7, "6": 4, "7 to 18": 15}, "modes_that_carry_the_most_heat": [{"branch": 3, "at": "q = (1/15, 0, 0)", "equivalent_wavevectors": 6, "frequency_cm-1": 26, "speed_km_per_s": 3.9, "lifetime_ps": 110, "percent_of_heat": 4.7}, {"branch": 3, "at": "q = (1/15, 0, 1/3)", "equivalent_wavevectors": 6, "frequency_cm-1": 26, "speed_km_per_s": 3.8, "lifetime_ps": 100, "percent_of_heat": 3.4}, {"branch": 3, "at": "q = (0, 1/15, 1/3)", "equivalent_wavevectors": 6, "frequency_cm-1": 27, "speed_km_per_s": 3.9, "lifetime_ps": 76, "percent_of_heat": 2.5}, {"branch": 2, "at": "q = (1/15, 0, 0)", "equivalent_wavevectors": 6, "frequency_cm-1": 15, "speed_km_per_s": 2.3, "lifetime_ps": 160, "percent_of_heat": 2.3}, {"branch": 2, "at": "q = (0, 1/15, 1/3)", "equivalent_wavevectors": 6, "frequency_cm-1": 16, "speed_km_per_s": 2.2, "lifetime_ps": 150, "percent_of_heat": 1.7}, {"branch": 1, "at": "q = (1/15, 0, 0)", "equivalent_wavevectors": 6, "frequency_cm-1": 11, "speed_km_per_s": 1.9, "lifetime_ps": 120, "percent_of_heat": 1.3}, {"branch": 2, "at": "q = (1/15, 1/15, 1/3)", "equivalent_wavevectors": 12, "frequency_cm-1": 29, "speed_km_per_s": 2.6, "lifetime_ps": 57, "percent_of_heat": 1.3}, {"branch": 3, "at": "q = (1/15, 0, 2/3)", "equivalent_wavevectors": 6, "frequency_cm-1": 28, "speed_km_per_s": 3.6, "lifetime_ps": 56, "percent_of_heat": 1.2}], "heat_capacity_weighted_anharmonic_linewidth_percent_of_frequency": 1.3, "cubic_forces_at_classical_thermal_displacements_percent_of_harmonic": 23, "four_phonon_percent_of_heat_carrying_phonons_scattering": 16, "tunnelling_percent_of_conductivity": 1}, "ground_state": {"method": "r²SCAN+rVV10", "program": "our DFT code", "energy_above_hull_meV_per_atom": 0, "magnetic_order": "none"}, "repeats": [{"of": "the phonons' Boltzmann equation", "report": ["Lattice thermal conductivity at 600 K: 6.36 W/(m K), as a mean over directions. phono3py solved the phonons' Boltzmann equation with three-phonon and isotope scattering, and FourPhonon's rates of four-phonon scattering. The force constants were fitted to the forces of VASP's r²SCAN+rVV10 in 124 randomly displaced supercells, with Born charges found by perturbation theory in our DFT code with r²SCAN. VASP repeated the displaced supercells, on our DFT code's structure, and its restoring forces differ by 1.1%. The whole fit was made again, to its forces alone.", "It is 9.03 in the plane of a and b, and 1.03 along c. Across weak bonds the value is the least sure: in three layered crystals, other random supercells moved it by 11 to 24%, and the ratio of the best direction to the worst by up to 37%.", "The heat capacity is 1.48 MJ/(m³ K). In displacements as large as classical thermal motion's, the cubic forces are 23% of the harmonic ones. The strongest bonds set that figure, which says little of a loosely held atom. Over all the modes, most of which carry little heat, the phonons' widths are on average 1.3% of their frequencies. Four-phonon collisions make 15% of the scattering of those that carry the heat.", "Half of the heat is carried by phonons below 47 cm⁻¹, and nine tenths below 96, in a spectrum that reaches 297 and whose widest gap runs from 151 to 175. Half is carried by free paths of over 52 nm, in modes that hold 2.1% of the heat capacity. Half is carried by phonons that are faster than 1.9 km/s, and half by those that live longer than 26 ps. These medians follow whichever modes still carry the heat, so more scattering can raise them. Those figures are of the mean over directions. In the worst one, half of the heat is carried by modes that hold 0.09% of the heat capacity, and the carriers' velocities have a median component that way of 1.0 km/s, and their lifetimes a median of 61 ps. In the best, those are 1.6%, 1.5 km/s and 26 ps.", "It would be 22% higher without four-phonon scattering, 2% higher with one isotope of each element, and 8% lower by relaxation times, which treat every collision as resisting the flow. Tunnelling between modes gives 1% of it, or 0.06 W/(m K), which is left out of the shares of the heat above. Our own correction for the longest sound waves, which phono3py's mesh samples poorly, gives 9% of it. In grains of 100 nm, whose walls scatter every phonon, it is 3.82 W/(m K), or 60% as much.", "Any Born charges are our DFT code's, and the same programs solved the Boltzmann equation for both."], "run_times": {"this_calculation": ["phono3py and FourPhonon, phonon Boltzmann transport with three-phonon scattering and randomly sampled four-phonon processes, after a fit of force constants to given forces (6 atoms, 2,025 three-phonon q-points): 3.5 min on 16 vCPUs (Intel Xeon)."]}}], "notes_on_the_results": {"notes": ["The conductivity would be 23% higher without four-phonon scattering, and 8% lower in the relaxation-time approximation.", "Our own correction for the longest sound waves, which phono3py's mesh samples poorly, gives 9% of the conductivity.", "A separate calculation of its harmonic spectrum, by frozen waves, found no imaginary mode at its own wavevectors."]}, "run_times": {"this_property": ["Our DFT code, r²SCAN+rVV10 single point, 96 runs: from 6 s (30 atoms, 8 k-points) to 20 s (30 atoms, 24 k-points) on 16 vCPUs (AMD EPYC), summing to 14 min.", "Our DFT code, r²SCAN+rVV10 single point, 32 runs: from 14 s (24 atoms, 2×2×2 k-mesh) to 22 s (18 atoms, 18 k-points) on 4 vCPUs (AMD EPYC), summing to 9.0 min.", "Our DFT code, r²SCAN DFPT permittivity and Born charges with their ground state (6 atoms, 338 k-points, further k-points of its own for the field's response): 62 s on 16 vCPUs (AMD EPYC).", "phono3py and FourPhonon, phonon Boltzmann transport with three-phonon scattering and randomly sampled four-phonon processes, after a fit of force constants to given forces (6 atoms, 2,025 three-phonon q-points): 3.5 min on 16 vCPUs (Intel Xeon)."]}}